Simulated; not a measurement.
{"formula": "CaB2S4", "space_group": "Cccm", "property": "band gap under pressure", "method": {"name": "r²SCAN, from cells of slightly less and more volume with the shape and atoms relaxed, at 0 K", "program": "dft", "known_error": "In our tests of r²SCAN on nine mostly stiff crystals without moments, the gap's dE/d ln V was on average 1.0 eV from the measured one and its dE/dP 7 meV per GPa, though a soft crystal's error per GPa can be many times that."}, "notes": ["The remaining notes are on the crystal's structure and ground state.", "The gap in r²SCAN is typically 20 to 30% too narrow, by our tests."], "values": {"gap_slope_with_pressure_meV_per_GPa": -41.9, "gap_slope_with_log_volume_eV": 2.14, "least_direct_gap_slope_with_log_volume_eV": 2.12, "hydrostatic_bulk_modulus_GPa": 51.1}, "structure": {"cell": {"a": 5.179, "b": 9.852, "c": 9.879}, "sites": [["Ca", "4a", 0, 0, 0.25], ["B", "8l", 0.0004, 0.2549, 0], ["S", "8k", 0.25, 0.25, 0.1454], ["S", "8l", 0.2427, 0.8955, 0]], "relaxed_in": "r²SCAN", "starting_structure": "a guess, made by putting other elements into another crystal's structure, and relaxing or resizing it with learned potentials"}, "ground_state": {"method": "r²SCAN", "program": "dft", "energy_above_hull_meV_per_atom": 0, "band_gap_eV": 2.5, "magnetic_order": "none"}, "notes_on_the_results": {"notes": ["With 2% less and more volume (steps of 0.02 in ln V), and the shape and atoms relaxed, the pressure changes by +1.07 and −0.98 GPa, which is a bulk modulus of 51.1 GPa. Each 1% of volume changes a by 0.17%, b by 0.42% and c by 0.42%.", "The r²SCAN gap changes by −43 meV when squeezed and by +42 meV when stretched, so dE/d ln V is 2.14 eV and dE/dP is −41.9 meV per GPa.", "The least direct gap changes by −43 meV when squeezed and by +42 meV when stretched, so its dE/d ln V is 2.12 eV and its dE/dP is −41.5 meV per GPa."]}, "run_times": {"this_property": ["r²SCAN relaxation in a fixed cell, 6 runs (14 atoms, 180 k-points): from 8 s (2 steps) to 21 s (4 steps) on 16 vCPUs (AMD EPYC), summing to 70 s.", "r²SCAN single point with band energies, 3 runs (14 atoms, 48 k-points): from 14 s to 16 s (both of those: bands at 46 k-points) on 4 vCPUs (AMD EPYC), summing to 44 s.", "Together these used 22 vCPU-minutes."]}}